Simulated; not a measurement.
{"formula": "Rb2PbO3", "space_group": "Pnma", "property": "band gap", "method": {"name": "HSE06, without phonons or spin–orbit coupling, but for the values that name the coupling", "program": "dft", "known_error": "In our tests on 150 semiconductors to which it gave 1 to 4 eV, HSE06 missed the measured gap by 0.3 eV on average, and was up to about 1 eV too narrow in ionic ones."}, "notes": ["The change that spin–orbit coupling makes to the gap is from HSE06 made self-consistent with it.", "Coordinates of k are in the reciprocal axes of the conventional cell."], "values": {"band_gap_eV": 2.74, "gap_type": "direct", "valence_top_at": "Γ", "conduction_bottom_at": "Γ", "least_direct_gap_eV": 2.74, "band_gap_with_spin_orbit_eV": 2.74, "least_direct_gap_with_spin_orbit_eV": 2.74}, "structure": {"cell": {"a": 6.061, "b": 10.911, "c": 7.392}, "sites": [["Rb", "8d", 0.2346, 0.087, 0.1076], ["Pb", "4c", 0.2657, 0.25, 0.6571], ["O", "4c", 0.3376, 0.25, 0.3885], ["O", "8d", 0.0068, 0.1201, 0.7289]], "relaxed_in": "r²SCAN", "starting_structure": "a measured one from the Crystallography Open Database"}, "ground_state": {"method": "r²SCAN", "program": "dft", "energy_above_hull_meV_per_atom": 0, "band_gap_eV": 1.87, "band_gap_with_spin_orbit_eV": 1.88, "magnetic_order": "none"}, "notes_on_the_results": {"notes": ["The valence bands are as high at the zone-boundary point k = (0, 0.5, 0), to within 0.01 eV."]}, "run_times": {"this_property": ["HSE06 single point with band energies, 2 runs (24 atoms): 29 s (8 k-points, bands at 2 k-points) and 91 s (24 k-points, bands at 5 k-points) on 16 vCPUs.", "HSE06+SOC single point with band energies (24 atoms, 8 k-points, bands at 2 k-points): 2.4 min on 32 vCPUs (AMD EPYC).", "Together these used 1.8 vCPU-hours."]}}